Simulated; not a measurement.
{"formula": "Mg3Al14O24", "space_group": "Cm", "property": "lattice thermal conductivity", "of": {"temperature_K": 600}, "method": {"name": "the phonons' Boltzmann equation with three-phonon, four-phonon and isotope scattering, and wave-like tunnelling between branches, on forces from r²SCAN", "program": "The DFT code, phono3py 4.13 and FourPhonon 1.3, with our own scripts for the force constants", "known_error": "In our test of r²SCAN near 300 K on 44 crystals that are bonded in three dimensions, it lay typically 13% above single crystals' measured values and 50% above polycrystals', and one in ten was off by a factor of 2."}, "notes": ["The crystal is taken as perfectly ordered, and any mixing of its elements on one kind of site, as in a solid solution, would usually lower the conductivity, and greatly if their masses differ widely.", "The conductivity is a mean over directions, for the perfect lattice as it is at 0 K, whether or not that survives to this temperature.", "The force constants were fitted to the forces in 142 randomly displaced supercells, with Born charges found by perturbation theory with r²SCAN.", "The strongest bonds set the cubic forces' share, which says little of a loosely held atom.", "The carriers' medians are weighted by the heat that each mode carries, and that of the free path needn't be the product of the other two. These medians follow whichever modes still carry the heat, so more scattering can raise them.", "Branches are counted from the lowest at each wavevector.", "The phonons' mesh has 90 wavevectors, and a listed mode's share of the heat is that of all its equivalent wavevectors together. The modes nearest Γ also stand for the longer waves that the mesh misses, so their shares, and those of the lowest frequencies, depend on the mesh.", "Tunnelling between branches is in the conductivity, and is left out of the shares of the heat and of the medians.", "An element's sites are numbered in the order in which the structure lists them.", "Wavevectors q are in the reciprocal axes of the conventional cell.", "The remaining notes are on the crystal's structure and ground state.", "The gap in r²SCAN is typically 20 to 30% too narrow, by our tests."], "structure": {"cell": {"a": 18.573, "b": 5.679, "c": 8.019, "beta": 114.62}, "sites": [["Mg", "2a", 0, 0, 0], ["Mg", "2a", 0.1724, 0, 0.4174], ["Mg", "2a", 0.5067, 0, 0.755], ["Al", "2a", 0.0913, 0, 0.7106], ["Al", "2a", 0.3333, 0, 0.3383], ["Al", "2a", 0.4166, 0, 0.0467], ["Al", "2a", 0.588, 0, 0.2076], ["Al", "2a", 0.668, 0, 0.672], ["Al", "2a", 0.752, 0, 0.3736], ["Al", "2a", 0.8396, 0, 0.0851], ["Al", "2a", 0.9195, 0, 0.5448], ["Al", "4b", 0.004, 0.2481, 0.3804], ["Al", "4b", 0.1732, 0.2453, 0.0374], ["Al", "4b", 0.3337, 0.242, 0.7231], ["O", "2a", 0.0773, 0, 0.462], ["O", "2a", 0.0963, 0, 0.953], ["O", "2a", 0.2467, 0, 0.1356], ["O", "2a", 0.2669, 0, 0.6333], ["O", "2a", 0.4134, 0, 0.8079], ["O", "2a", 0.4235, 0, 0.2989], ["O", "2a", 0.5816, 0, 0.4526], ["O", "2a", 0.5979, 0, 0.9872], ["O", "2a", 0.7517, 0, 0.1263], ["O", "2a", 0.7557, 0, 0.6238], ["O", "2a", 0.9064, 0, 0.7604], ["O", "2a", 0.9242, 0, 0.3048], ["O", "4b", 0.0005, 0.2216, 0.608], ["O", "4b", 0.0052, 0.2798, 0.151], ["O", "4b", 0.1614, 0.2519, 0.7937], ["O", "4b", 0.1711, 0.2807, 0.279], ["O", "4b", 0.3358, 0.2706, 0.4615], ["O", "4b", 0.3471, 0.2528, 0.9654]], "relaxed_in": "r²SCAN", "starting_structure": "a calculated one from the Materials Project"}, "values": {"conductivity_W_per_m_K": 9.5, "conductivity_by_axis_W_per_m_K": {"a": 8.9, "b": 11, "c": 8.5}, "principal_conductivities_W_per_m_K": [8.3, 9.5, 11], "isotopically_pure_conductivity_W_per_m_K": 9.5, "conductivity_in_100_nm_grains_W_per_m_K": 6.6, "conductivity_by_axis_within_one_100_nm_grain_W_per_m_K": {"a": 5.8, "b": 7.8, "c": 6.1}, "frequency_below_which_heat_is_carried_in_100_nm_grains_cm-1": {"50%": 118, "90%": 240}, "percent_of_heat_by_the_lowest_three_branches_in_100_nm_grains": 69, "lattice_thermal_diffusivity_mm2_per_s": 2.4, "isochoric_heat_capacity_MJ_per_m3_K": 3.9, "heat_carriers": {"median_free_path_nm": 48, "median_speed_km_per_s": 5.9, "median_lifetime_ps": 7.3, "percent_of_heat_capacity_that_carries_half_the_heat": 0.37}, "frequency_below_which_heat_is_carried_cm-1": {"50%": 96, "90%": 188}, "percent_of_heat_by_frequency_cm-1": {"0 to 50": 8, "50 to 100": 45, "100 to 150": 26, "150 to 200": 13, "200 to 250": 3, "250 to 300": 1, "over 300": 5}, "percent_of_heat_by_branch": {"1": 23, "2": 40, "3": 16, "4": 4, "5": 4, "6": 3, "7 to 123": 10}, "modes_that_carry_the_most_heat": [{"branch": 2, "at": "q = (1/3, 0, 0)", "equivalent_wavevectors": 2, "frequency_cm-1": 42, "speed_km_per_s": 6.3, "lifetime_ps": 60, "percent_of_heat": 6.3}, {"branch": 2, "at": "q = (1/3, 1/5, 0)", "equivalent_wavevectors": 4, "frequency_cm-1": 88, "speed_km_per_s": 6.3, "lifetime_ps": 14, "percent_of_heat": 5.8}, {"branch": 3, "at": "q = (1/3, 0, 0)", "equivalent_wavevectors": 2, "frequency_cm-1": 66, "speed_km_per_s": 9.8, "lifetime_ps": 20, "percent_of_heat": 5.1}, {"branch": 2, "at": "q = (0, 1/5, 0)", "equivalent_wavevectors": 2, "frequency_cm-1": 78, "speed_km_per_s": 6.5, "lifetime_ps": 19, "percent_of_heat": 5.0}, {"branch": 1, "at": "q = (1/3, 1/5, 0)", "equivalent_wavevectors": 4, "frequency_cm-1": 76, "speed_km_per_s": 6.6, "lifetime_ps": 11, "percent_of_heat": 4.8}, {"branch": 2, "at": "q = (1/3, 0, −1/3)", "equivalent_wavevectors": 2, "frequency_cm-1": 90, "speed_km_per_s": 6.1, "lifetime_ps": 14, "percent_of_heat": 4.0}, {"branch": 1, "at": "q = (1/3, 0, −1/3)", "equivalent_wavevectors": 2, "frequency_cm-1": 87, "speed_km_per_s": 6.0, "lifetime_ps": 14, "percent_of_heat": 3.7}, {"branch": 3, "at": "q = (1/3, 1/5, 0)", "equivalent_wavevectors": 4, "frequency_cm-1": 127, "speed_km_per_s": 9.3, "lifetime_ps": 4.2, "percent_of_heat": 3.6}], "heat_capacity_weighted_anharmonic_linewidth_percent_of_frequency": 2.1, "cubic_forces_at_classical_thermal_displacements_percent_of_harmonic": 17, "four_phonon_percent_of_heat_carrying_phonons_scattering": 5, "tunnelling_percent_of_conductivity": 17}, "ground_state": {"method": "r²SCAN", "program": "dft", "energy_above_hull_meV_per_atom": 21, "magnetic_order": "none"}, "notes_on_the_results": {"notes": ["The direction of the lowest principal value lies 20° from c.", "The conductivity would be 4% higher without four-phonon scattering, and unchanged in the relaxation-time approximation.", "Our own correction for the longest sound waves, which phono3py's mesh samples poorly, gives 15% of the conductivity.", "The grains' walls are taken to scatter every phonon. The conductivity in grains includes 1.7 W/(m K) of tunnelling, which was calculated again with the walls' scattering added to the modes' widths. The values by axis within one grain include tunnelling.", "Tunnelling isn't calculated again for the mean values without four-phonon scattering and with one isotope of each element, but is held at 1.6 W/(m K).", "By the fitted force constants, the lowest optical mode at Γ is 156 cm⁻¹, moving the atoms mostly along b, with 49% of its kinetic energy on Al (12% on Al11) and 48% on O (11% on O18); and the lowest mode of the waves that double the cell, at the zone-boundary point q = (1, 0, 0), is 83 cm⁻¹, moving the atoms mostly along b, with 45% of its kinetic energy on O, 44% on Al (11% on Al9) and 10% on Mg. A mode can be low because its atoms are heavy, so these shares needn't show which atom is held most loosely.", "A separate calculation of its harmonic spectrum, by frozen waves, found no imaginary mode at its own wavevectors."]}, "run_times": {"this_property": ["Drawing of randomly displaced supercells: 12 s on 4 vCPUs (Intel Xeon).", "r²SCAN single point, 92 runs: from 17 s (123 atoms, 2 k-points) to 3.2 min (205 atoms, 2 k-points) on 4 vCPUs, summing to 87 min.", "r²SCAN single point, 48 runs: from 8 s (123 atoms, 4 k-points) to 33 s (205 atoms, 4 k-points) on 16 vCPUs, summing to 16 min.", "r²SCAN single point, 6 runs: from 3 s (164 atoms, 4 k-points) to 4 s (205 atoms, 6 k-points) on one H100 GPU, summing to 19 s.", "r²SCAN DFPT permittivity and Born charges with their ground state (41 atoms, 24 k-points, further k-points of its own for the field's response): 80 s on 4 vCPUs (Intel Xeon 6975P-C).", "phono3py and FourPhonon, phonon Boltzmann transport with three-phonon scattering and randomly sampled four-phonon processes, after a fit of force constants to given forces (41 atoms, 90 three-phonon q-points): 64 min on 16 vCPUs (Intel Xeon).", "Together these used 27 vCPU-hours and 19 s of an H100."]}}